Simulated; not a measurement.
{"formula": "GaNbO4", "space_group": "C2/m", "property": "infrared spectrum", "method": {"name": "r²SCAN, from the harmonic vibrations at Γ and the Born charges", "program": "dft", "known_error": "In our tests of r²SCAN on 200 measured infrared and Raman lines of 41 crystals, half of the frequencies were within 1.6% and nine in ten within 7%, soft ones worst, but no intensity was compared with a measurement."}, "notes": ["By symmetry, the optical modes are 12Ag + 6Bg, seen in Raman spectra alone; and 5Au + 10Bu, seen in infrared spectra alone.", "Only a few kinds of bond are examined in naming a mode's motion, so it may also stretch others.", "The lines are at their harmonic, transverse frequencies. Stability away from Γ wasn't calculated. Intensities are areas, averaged over directions and for a mole of the formula as it's written. A relative one has the largest as 100, and is null where symmetry forbids the line. Brackets give the direction of the field that is absorbed. Only the main shares of the kinetic energy are given.", "The remaining notes are on the crystal's structure and ground state.", "In a wide-gap oxide of Ti, V, Nb, Ta, Mo or W, the gap in r²SCAN is typically 0 to 15% below the measured edge of absorption, by our tests."], "values": {"infrared_active_lines": 15, "strongest_line_cm-1": 487, "its_intensity_km_per_mol": 1801, "total_intensity_km_per_mol": 7375, "highest_polar_longitudinal_frequency_cm-1": 1018, "lines": [{"frequency_cm-1": 111, "symmetry": "Bg", "relative_intensity": null, "raman_active": true, "kinetic_energy": "Nb 82%"}, {"frequency_cm-1": 142, "symmetry": "Ag", "relative_intensity": null, "raman_active": true, "kinetic_energy": "Nb 54%, Ga 32%"}, {"frequency_cm-1": 156, "symmetry": "Ag", "relative_intensity": null, "raman_active": true, "kinetic_energy": "O 41%, Ga 35%, Nb 23%"}, {"frequency_cm-1": 160, "symmetry": "Au (∥ b)", "relative_intensity": 2, "raman_active": false, "kinetic_energy": "Ga 53%, Nb 42%"}, {"frequency_cm-1": 178, "symmetry": "Ag", "relative_intensity": null, "raman_active": true, "kinetic_energy": "O 54%, Ga 30%, Nb 16%"}, {"frequency_cm-1": 189, "symmetry": "Bg", "relative_intensity": null, "raman_active": true, "kinetic_energy": "Ga 74%, O 17%"}, {"frequency_cm-1": 226, "symmetry": "Bu (⊥ b)", "relative_intensity": 9, "raman_active": false, "kinetic_energy": "O 60%, Ga 25%, Nb 15%"}, {"frequency_cm-1": 239, "symmetry": "Bu (⊥ b)", "relative_intensity": 23, "raman_active": false, "kinetic_energy": "O 61%, Ga 37%"}, {"frequency_cm-1": 241, "symmetry": "Bg", "relative_intensity": null, "raman_active": true, "kinetic_energy": "O 86%"}, {"frequency_cm-1": 255, "symmetry": "Au (∥ b)", "relative_intensity": 14, "raman_active": false, "kinetic_energy": "O 94%"}, {"frequency_cm-1": 266, "symmetry": "Bg", "relative_intensity": null, "raman_active": true, "kinetic_energy": "O 94%"}, {"frequency_cm-1": 271, "symmetry": "Au (∥ b)", "relative_intensity": 31, "raman_active": false, "kinetic_energy": "O 86%"}, {"frequency_cm-1": 274, "symmetry": "Ag", "relative_intensity": null, "raman_active": true, "kinetic_energy": "O 45%, Ga 33%, Nb 22%"}, {"frequency_cm-1": 282, "symmetry": "Bu (⊥ b)", "relative_intensity": 7, "raman_active": false, "kinetic_energy": "O 63%, Ga 19%, Nb 17%"}, {"frequency_cm-1": 299, "symmetry": "Bu (⊥ b)", "relative_intensity": 9, "raman_active": false, "kinetic_energy": "O 53%, Ga 33%"}, {"frequency_cm-1": 301, "symmetry": "Ag", "relative_intensity": null, "raman_active": true, "kinetic_energy": "Ga 47%, O 38%"}, {"frequency_cm-1": 345, "symmetry": "Ag", "relative_intensity": null, "raman_active": true, "kinetic_energy": "O 73%, Nb 17%"}, {"frequency_cm-1": 346, "symmetry": "Bu (⊥ b)", "relative_intensity": 6, "raman_active": false, "kinetic_energy": "O 76%"}, {"frequency_cm-1": 371, "symmetry": "Bu (⊥ b)", "relative_intensity": 47, "raman_active": false, "kinetic_energy": "O 74%, Nb 25%"}, {"frequency_cm-1": 410, "symmetry": "Ag", "relative_intensity": null, "raman_active": true, "kinetic_energy": "O 93%", "motion": "stretches Ga–O"}, {"frequency_cm-1": 434, "symmetry": "Ag", "relative_intensity": null, "raman_active": true, "kinetic_energy": "O 75%, Nb 21%"}, {"frequency_cm-1": 436, "symmetry": "Bu (⊥ b)", "relative_intensity": 35, "raman_active": false, "kinetic_energy": "O 73%, Nb 22%"}, {"frequency_cm-1": 462, "symmetry": "Ag", "relative_intensity": null, "raman_active": true, "kinetic_energy": "O 97%"}, {"frequency_cm-1": 484, "symmetry": "Bu (⊥ b)", "relative_intensity": 7, "raman_active": false, "kinetic_energy": "O 96%"}, {"frequency_cm-1": 487, "symmetry": "Au (∥ b)", "relative_intensity": 100, "raman_active": false, "kinetic_energy": "O 91%", "motion": "stretches Ga–O and Nb–O"}, {"frequency_cm-1": 490, "symmetry": "Ag", "relative_intensity": null, "raman_active": true, "kinetic_energy": "O 86%"}, {"frequency_cm-1": 529, "symmetry": "Bg", "relative_intensity": null, "raman_active": true, "kinetic_energy": "O 94%", "motion": "stretches Nb–O"}, {"frequency_cm-1": 645, "symmetry": "Au (∥ b)", "relative_intensity": 25, "raman_active": false, "kinetic_energy": "O 97%", "motion": "stretches Nb–O and Ga–O"}, {"frequency_cm-1": 693, "symmetry": "Bg", "relative_intensity": null, "raman_active": true, "kinetic_energy": "O 98%", "motion": "stretches Ga–O"}, {"frequency_cm-1": 769, "symmetry": "Ag", "relative_intensity": null, "raman_active": true, "kinetic_energy": "O 91%", "motion": "stretches Nb–O and Ga–O"}, {"frequency_cm-1": 790, "symmetry": "Bu (⊥ b)", "relative_intensity": 48, "raman_active": false, "kinetic_energy": "O 94%", "motion": "stretches Nb–O and Ga–O"}, {"frequency_cm-1": 910, "symmetry": "Ag", "relative_intensity": null, "raman_active": true, "kinetic_energy": "O 93%", "motion": "stretches Nb–O and Ga–O"}, {"frequency_cm-1": 919, "symmetry": "Bu (⊥ b)", "relative_intensity": 46, "raman_active": false, "kinetic_energy": "O 94%", "motion": "stretches Nb–O and Ga–O"}]}, "structure": {"cell": {"a": 12.491, "b": 3.795, "c": 6.622, "beta": 107.9}, "sites": [["Ga", "4i", 0.1976, 0, 0.316], ["Nb", "4i", 0.1035, 0, 0.7323], ["O", "4i", 0.0543, 0, 0.3649], ["O", "4i", 0.1379, 0, 0.0162], ["O", "4i", 0.259, 0, 0.6454], ["O", "4i", 0.3622, 0, 0.2979]], "relaxed_in": "r²SCAN", "starting_structure": "a calculated one from the Materials Project"}, "ground_state": {"method": "r²SCAN", "program": "dft", "energy_above_hull_meV_per_atom": 0, "magnetic_order": "none"}, "notes_on_the_results": {"notes": ["The Born charges, as means over directions and each element's atoms, are 3.75 for Ga, 5.82 for Nb and −2.39 for O. A line's dipole needn't follow from the mean Born charges, since their principal values run from 4.49 to 7.08 for Nb and from −5.54 to −0.96 for O."]}, "run_times": {"this_property": ["r²SCAN DFPT Γ-point phonons, permittivity and Born charges with their ground state (12 atoms, 72 k-points, further k-points of its own for the field's response): 21 s on 16 vCPUs (AMD EPYC)."]}}